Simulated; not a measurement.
{"formula": "Ba3CoN3", "space_group": "P6_3/m", "property": "altermagnetism and spin splitting", "method": {"name": "r²SCAN", "program": "dft", "known_error": "Its classing of a given order agreed with a second analysis for all 137 antiferromagnets in our tests, so it is as sure as the calculated order and structure."}, "notes": ["The remaining notes are on the crystal's structure and ground state.", "r²SCAN can give a metal moments that are too large, or that the real one lacks, and can choose the wrong order."], "caution": "The crystal's structure or ground state is in some doubt; see the notes after the results.", "values": {"is_altermagnet": false, "largest_spin_moment_within_a_sphere_μB": 1.99}, "structure": {"cell": {"a": 8.213, "c": 5.464}, "sites": [["Ba", "6h", 0.3644, 0.0697, 0.25], ["Co", "2c", "1/3", "2/3", 0.25], ["N", "6h", 0.126, 0.6858, 0.25]], "relaxed_in": "r²SCAN", "starting_structure": "a calculated one from the Materials Project"}, "ground_state": {"method": "r²SCAN", "program": "dft", "energy_above_hull_meV_per_atom": 0, "magnetic_order": "antiferromagnetic"}, "notes_on_the_results": {"notes": ["In the calculated order, spins are opposed in 5/8 of the Co–Co pairs at 5.47 Å. The real crystal's pattern can be another.", "It isn't an altermagnet, since a translation takes one spin's atoms to the other's, which makes the two spins' bands the same at every k-point. None of the orders that were searched is one.", "The remaining notes are on the crystal's structure and ground state.", "A non-collinear magnetic order, of which none was calculated, is likely to be lower.", "The ground state's bands, in r²SCAN, touch or overlap only slightly, and that functional can close a real gap."]}}